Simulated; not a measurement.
{"formula": "CeB2O4Br", "space_group": "P-1", "property": "Bader charges", "method": {"name": "r²SCAN+U (U = 1 eV on Ce), with Bader's analysis of the density", "program": "our DFT code", "known_error": "In our tests on over 100 crystals, our DFT code's and VASP's mean charges of an element differed by 0.01 e in the median, and by about 0.3 e at most, in perchlorates, where our DFT code's match a calculation with all the electrons."}, "notes": ["Sites are numbered by element in the order of the structure's list, and are given only where an element's atoms differ by 0.05 e or more.", "A Bader charge is not an oxidation state: in a salt it's usually smaller, and in an alloy it also counts how the atoms share the space.", "Our own script averages the atoms' charges, and gives any maximum of the density on a bond between two like atoms of a non-metal or metalloid to those atoms.", "The remaining notes are on the crystal's structure and ground state.", "In our tests on UO₂, CeO₂ and CeF₃, the gap in r²SCAN+U was about 1 to 3 eV too narrow (against the measured gaps in Chen and Kaltsoyannis, J. Phys. Chem. C 126, 11426, 2022; Lukens et al., Chemical Science, 2023; and Itoh et al., Journal of Luminescence, 2009).", "r²SCAN+U can choose the wrong magnetic order, or give one to a crystal that really has none."], "caution": "The crystal's structure or ground state is in some doubt; see the notes after the results.", "structure": {"cell": {"a": 4.227, "b": 6.635, "c": 8.441, "alpha": 81.93, "beta": 89.3, "gamma": 72.16}, "sites": [["Ce", "2i", 0.209, 0.0361, 0.2123], ["B", "2i", 0.1669, 0.3495, 0.8588], ["B", "2i", 0.4366, 0.4383, 0.185], ["O", "2i", 0.0983, 0.4649, 0.1691], ["O", "2i", 0.161, 0.1536, 0.9228], ["O", "2i", 0.3665, 0.7626, 0.7993], ["O", "2i", 0.4788, 0.3744, 0.8282], ["Br", "2i", 0.1437, 0.2133, 0.5433]], "relaxed_in": "r²SCAN+U (U = 1 eV on Ce)", "starting_structure": "a calculated one from the Open Quantum Materials Database"}, "values": {"mean_charges_e": {"Ce": 2.23, "B": 2.43, "O": -1.6, "Br": -0.7}, "charges_of_unlike_sites_e": {"O1": -1.65, "O2": -1.56, "O3": -1.53, "O4": -1.65}, "mean_basin_volumes_Å3": {"Ce": 18.1, "B": 1.5, "O": 14.1, "Br": 33.8}}, "ground_state": {"method": "r²SCAN+U", "program": "our DFT code", "energy_above_hull_meV_per_atom": 0, "magnetic_order": "ferromagnetic", "kind_of_order_is_decided_in_this_method": false}, "notes_on_the_results": {"notes": ["The remaining notes are on the crystal's structure and ground state.", "The magnetic order is undecided, since the lowest states are too close to rank with confidence.", "The gap depends on the order: in r²SCAN+U and on the same k-points, another state, with opposed spins and no net moment, has a gap that is 0.06 eV wider."]}, "run_times": {"this_property": ["Our DFT code, r²SCAN+U single point with Bader charges (16 atoms, 180 k-points, spin-polarised): 90 s on 16 vCPUs (Intel Xeon)."]}}